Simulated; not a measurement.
{"formula": "Cu2AlBS4", "space_group": "I-4", "property": "point defect", "of": {"defect": "Al on Cu's site", "site": ["Cu", "2a", 0, 0, 0]}, "method": {"name": "HSE06 supercell at one k-point, with the atoms held where r²SCAN left them after a search in PBEsol, and corrected for its size", "program": "VASP 6.6.1, with our DFT code for the band gap and the permittivities, and pydefect 0.10.1 for the correction", "known_error": "This sort of defect wasn't checked systematically, but donors' levels deeper than 0.1 eV were 0.3 eV from measured ones on average, and anion vacancies' 0.5 eV."}, "notes": ["This Al has its usual valence at a charge of +2, so at −2 the last electrons may be trapped on the host's atoms beside it. Only the nearest neighbours are listed, so longer bonds may be left out.", "The remaining notes are on the crystal's structure and ground state.", "r²SCAN puts Cu's and Ag's filled d levels too high, so such a compound's gap is typically 0.6 to 1.1 eV too narrow, and can close."], "caution": "Some of these results are doubtful; see the notes after them.", "values": {"host_band_gap_eV": 3.0, "stable_charges": [2, 0, -2], "further_charges_may_be_stable": true, "transition_levels": [{"charges": "+2/0", "above_valence_band_eV": 1.84, "below_conduction_band_eV": 1.16}, {"charges": "0/-2", "above_valence_band_eV": 2.75, "below_conduction_band_eV": 0.26}]}, "structure": {"cell": {"a": 5.122, "c": 9.85}, "sites": [["Cu", "2a", 0, 0, 0], ["Cu", "2c", 0, 0.5, 0.25], ["Al", "2b", 0, 0, 0.5], ["B", "2d", 0, 0.5, 0.75], ["S", "8g", 0.2192, 0.2794, 0.6362]], "relaxed_in": "r²SCAN", "starting_structure": "a calculated one, made by putting other elements into a structure from the Materials Project or the Crystallography Open Database and relaxing it with the learned potential PET-OMat"}, "ground_state": {"method": "r²SCAN", "program": "our DFT code", "energy_above_hull_meV_per_atom": 12, "magnetic_order": "none"}, "notes_on_the_results": {"notes": ["Charges from +2 to −4 were calculated, in a supercell of 48 atoms whose images lie 9.5 Å apart. There, at one mean-value k-point, away from Γ, VASP relaxed 24 defect structures with PBEsol, and then, with r²SCAN, the best at each charge that the defect held. A relaxation stops, often at its first step in the second functional, once it is predicted to gain under 4 meV more in the first or 8 meV in the second, and that gain is counted. One that runs out of steps may have up to 50 meV left. The size correction (after Kumagai and Oba) uses a static permittivity of 8.5. Of two sites it is on the one that is lowest at a charge of +2, by 0.18 eV in PBEsol. Its other charges were started only there, and on another site its levels may differ.", "VASP then ran HSE06 on five of the defect's structures and on the perfect cell, with the atoms held. Those are the states that were stable in r²SCAN or might become so, and the hybrid hasn't tested any other charge. The valence-band top is the perfect cell's highest level, moved by r²SCAN's step from its k-point to the true top, and the gap of 3.0 eV is HSE06's by our DFT code.", "As the Fermi level rises through the gap, the defect's charge goes from +2 to 0, then −2. (+2/0) lies 1.84 eV above the valence-band top and 1.16 eV below the conduction-band bottom. It takes more than one electron at once (negative U), and there the charge +1 lies 0.24 eV higher. (0/−2) lies 2.75 eV above the valence-band top and 0.26 eV below the conduction-band bottom. It takes more than one electron at once, but there the charge −1 lies 0.00 eV higher, so near that a negative U isn't shown.", "Counting from the valence-band top, the study from r²SCAN's energies, in the same gap, has (+2/0) at 1.86 eV; (0/−2) at 2.76 eV.", "At a charge of +2, it has 4 S at 2.27 Å, where Cu had 4 S at 2.27 Å. At a charge of 0, it has 4 S at 2.30 to 2.58 Å, 1 Cu at 2.38 Å and 1 Al at 2.77 Å, where Cu had 4 S at 2.27 Å, and lies 0.6 Å off the site, and one Cu atom has moved 0.8 Å towards the defect's site. At a charge of −2, it has 4 S at 2.35 to 2.81 Å, 2 Cu at 2.41 to 2.46 Å and 2 Al at 2.65 to 2.84 Å, where Cu had 4 S at 2.27 Å, and lies 0.7 Å off the site, and one Cu atom has moved 1.2 Å towards the defect's site.", "That near the conduction-band bottom, and at so high a charge, (0/−2) may not lie in the gap at all, given the error of the correction for the cell's size.", "HSE06 often makes so wide a gap too narrow, by a few tenths of an eV or, in the widest, by over 2 eV, so levels may lie further from one edge or both than is given, and one just inside the true gap may be missed."]}, "run_times": {"this_property": ["Our DFT code, r²SCAN single point (8 atoms, 75 k-points): 6 s on 4 vCPUs (AMD EPYC).", "Our DFT code, HSE06 single point with band energies (8 atoms, 75 k-points, bands at 4 k-points): 32 s on 16 vCPUs (AMD EPYC).", "Our DFT code, r²SCAN single point with band energies (8 atoms, 128 k-points, bands at 4 k-points): 6 s on 4 vCPUs (AMD EPYC).", "Our DFT code, r²SCAN DFPT Γ-point phonons, permittivity and Born charges with their ground state (8 atoms, 128 k-points, further k-points of its own for the field's response): 17 s on 16 vCPUs (AMD EPYC).", "pydefect, finite-size charge corrections, 30 runs: 2 to 3 s each on 4 vCPUs (AMD EPYC), summing to 67 s.", "Its runs, timed or not, include those on the perfect crystal, and the semilocal search for the defect's structures."]}}